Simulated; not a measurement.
{"material": "Zr5Sn3P", "space_group": "P6_3/mcm (193)", "method": "Plane-wave PAW DFT in our DFT code, on a perfect, fully ordered crystal, which may really be disordered, or stable only at another pressure or temperature. The main method, r²SCAN, relaxed it at 0 K within its space group, and searched its primitive cell for a lower electronic or magnetic state. Its Fermi surface is in r²SCAN, PBEsol, LAK (the meta-GGA of Lebeda, Aschebrock and Kümmel), HSE06 and r²SCAN with spin–orbit coupling, all from that structure and any moments, with no further search. Spin–orbit coupling is left out unless it's named. The interpolated bands were cut into sheets at a row of energies, for a thermal mean at 295 K, and Chambers's formula was summed over the electrons' semiclassical orbits on them, without magnetic breakdown. Except in any section on phonons, the scattering isn't calculated. Every state is assumed to have either the same mean free path λ or the same relaxation time, whose size then cancels from the weak-field Hall coefficient. In r²SCAN, PBEsol, LAK, HSE06 and r²SCAN with spin–orbit coupling the sheets are the program's coarser ones, since the run with the usual ones failed. The Hall tensors for assumed scattering in r²SCAN, PBEsol, LAK, HSE06 and r²SCAN with spin–orbit coupling, at 295 K, and any bands' parts of them, come instead from further runs, in which our own code summed the weak-field limit of Chambers's formula over the sheets' triangles, with no orbits. Those sheets were cut at the usual accuracy, though in HSE06 without the program's optional refinement.", "definitions": "The Hall tensor R is that of E = (R B) × J, and is negative for electrons. Its mean is a third of its trace. The Hall density is 1/|eR|, from that mean, and counts the carriers only for a single round pocket. ρλ is the resistivity times an equal path, and its mean is that of the mean conductivity. The Hall mobility is the size of the mean R over the mean resistivity, so in an anisotropic metal it mixes directions. It's left out where the anisotropy is extreme, or puts it above the mobility for every choice of axes. The ballistic conductance is per area of the named plane. x lies along a, y in the plane of a and b, and z at right angles to both.", "tests": "Our tests, as shares of a Hall tensor's largest component (or of 0.5e-10 m³/C, if that is more), for assumed scattering: in the main method, finer meshes and sheets moved about 4,000 metals' tensors at 0 K by a median 0.3%, about one in 100 by over 10%, and the worst by 56%. Our own sum over the triangles stands in for the orbits where the usual sheets failed, where ρλ differs over tenfold between directions, or where the tensors at 0 and 295 K lie very far apart. In PBEsol, VASP with BoltzTraP2 repeated 131 cells of up to 8 atoms within a median 2.5% for equal paths and 5% for equal times, though a tenth were over about 20% off, and the worst 73%. The finer settings moved the mean transverse magnetoresistance at 100 T nm by a median 0.3% of itself and up to 20%, where it's over 0.001%. HSE06's k-mesh is twice as coarse as the others', and neither it nor the phonons' meshes were tested.", "lab_check": "Our Hall coefficients missed their lab check, which was fixed beforehand for equal paths. In 15 nonmagnetic compounds at room temperature, two of them silicides and none an aluminide, the main method's differed from the measured ones by a median 59%, with one sign wrong, and 5 of 14 elements' signs were wrong too. For equal times the compounds' differed by 57%, with no sign wrong. With the phonons' own scattering they differed by 39%, with no sign wrong, in the 14 that gave a value. Most of the measurements are of films or were read off figures, and three doubtful ones were left out. Other studies of three of our worst misses, which we looked for only afterwards, differ from those used by up to tenfold and lie nearer to ours, so these figures may overstate our errors up to twofold.", "series": ["Crystals in P6_3/mcm with 6 Sn, 4+6 Zr and 2 X in the primitive cell: Hall coefficients"], "doubts": ["Some of these results are doubtful; see the notes after them."], "with_the_phonons'_scattering": "Its phonons weren't calculated, so its stability is unchecked too.", "Hall_coefficient_at_295_K_for_assumed_scattering_1e-10_m3_C": {"r²SCAN": {"equal_mean_free_paths": {"field along a": 8.9, "field along c": 1.06, "mean": 6.29}, "equal_relaxation_times": {"field along a": 6.07, "field along c": -2.09, "mean": 3.35}}, "PBEsol": {"equal_mean_free_paths": {"field along a": 9.44, "field along c": 0.352, "mean": 6.41}, "equal_relaxation_times": {"field along a": 6.44, "field along c": -2.84, "mean": 3.35}}, "LAK": {"equal_mean_free_paths": {"field along a": 8.63, "field along c": -0.511, "mean": 5.58}, "equal_relaxation_times": {"field along a": 6.15, "field along c": -3.12, "mean": 3.06}}, "HSE06": {"equal_mean_free_paths": {"field along a": 8.68, "field along c": 0.791, "mean": 6.05}, "equal_relaxation_times": {"field along a": 6.16, "field along c": -4.02, "mean": 2.76}}, "r²SCAN with spin–orbit coupling": {"equal_mean_free_paths": {"field along a": 9.14, "field along c": -0.13, "mean": 6.05}, "equal_relaxation_times": {"field along a": 6.12, "field along c": -4.25, "mean": 2.66}}}, "its_mean_for_equal_paths": {"sign": "All 5 methods with a value have it positive, though they share that assumption.", "range_across_methods_1e-10_m3_C": 0.83, "as_percent_of_their_mean_size": 14.0}, "from_that_mean": {"r²SCAN": {"sign": "as of holes", "Hall_density_1e22_per_cm3": 0.993, "Hall_density_per_atom": 0.21, "Hall_mobility_for_each_nm_of_path_cm2_V_s": 2.53}, "PBEsol": {"sign": "as of holes", "Hall_density_1e22_per_cm3": 0.974, "Hall_density_per_atom": 0.206, "Hall_mobility_for_each_nm_of_path_cm2_V_s": 2.57}, "LAK": {"sign": "as of holes", "Hall_density_1e22_per_cm3": 1.12, "Hall_density_per_atom": 0.237, "Hall_mobility_for_each_nm_of_path_cm2_V_s": 2.23}, "HSE06": {"sign": "as of holes", "Hall_density_1e22_per_cm3": 1.03, "Hall_density_per_atom": 0.219, "Hall_mobility_for_each_nm_of_path_cm2_V_s": 2.44}, "r²SCAN with spin–orbit coupling": {"sign": "as of holes", "Hall_density_1e22_per_cm3": 1.03, "Hall_density_per_atom": 0.219, "Hall_mobility_for_each_nm_of_path_cm2_V_s": 2.37}}, "by_band_in_r²SCAN_for_equal_paths": {"about": "The bands near the Fermi level, upwards in energy, but for those with next to no part. Two that a screw axis sticks together on a face of the zone count as one.", "bands": [{"percent_of_the_conductivity": 20.0, "part_of_the_mean_Hall_coefficient_1e-10_m3_C": 8.72}, {"percent_of_the_conductivity": 80.0, "part_of_the_mean_Hall_coefficient_1e-10_m3_C": -2.39}, {"percent_of_the_conductivity": 0.0, "part_of_the_mean_Hall_coefficient_1e-10_m3_C": -0.045}]}, "magnetoresistance": {"about": "The rise of the resistivity in a field, in % and to no finer than 0.001, for equal paths. It depends only on the field times the path. A mean is over fields and currents along x, y and z. These values have no lab check.", "transverse_mean": {"r²SCAN": {"100 T nm": 4.8, "1000 T nm": 96.0}, "PBEsol": {"100 T nm": 4.8, "1000 T nm": 94.0}, "LAK": {"100 T nm": 4.6, "1000 T nm": 94.0}, "HSE06": {"100 T nm": 4.7, "1000 T nm": 95.0}, "r²SCAN with spin–orbit coupling": {"100 T nm": 4.3, "1000 T nm": 92.0}}, "longitudinal_mean": {"r²SCAN": {"100 T nm": 2.3, "1000 T nm": 30.0}, "PBEsol": {"100 T nm": 2.4, "1000 T nm": 32.0}, "LAK": {"100 T nm": 2.2, "1000 T nm": 28.0}, "HSE06": {"100 T nm": 2.2, "1000 T nm": 27.0}, "r²SCAN with spin–orbit coupling": {"100 T nm": 1.8, "1000 T nm": 26.0}}, "in_r²SCAN_at_100_T_nm": {"field along x": {"current along x": 2.9, "current along y": 5.0, "current along z": 4.6}, "field along y": {"current along x": 5.1, "current along y": 2.7, "current along z": 4.6}, "field along z": {"current along x": 4.6, "current along y": 4.6, "current along z": 1.3}}}, "Fermi_surface": {"r²SCAN": {"rho_lambda_1e-16_ohm_m2": {"along a": 31.9, "along c": 17.2, "mean": 24.8}, "mean_speed_1e5_m_s": 3.75, "ballistic_conductance_1e15_S_m2": {"(0001)": 0.37, "(10-10)": 0.242, "(11-20)": 0.246, "(10-11)": 0.34}}, "PBEsol": {"rho_lambda_1e-16_ohm_m2": {"along a": 33.1, "along c": 16.7, "mean": 25.0}, "mean_speed_1e5_m_s": 3.51, "ballistic_conductance_1e15_S_m2": {"(0001)": 0.377, "(10-10)": 0.237, "(11-20)": 0.241, "(10-11)": 0.342}}, "LAK": {"rho_lambda_1e-16_ohm_m2": {"along a": 31.6, "along c": 17.7, "mean": 25.0}, "mean_speed_1e5_m_s": 3.82, "ballistic_conductance_1e15_S_m2": {"(0001)": 0.362, "(10-10)": 0.244, "(11-20)": 0.248, "(10-11)": 0.335}}, "HSE06": {"rho_lambda_1e-16_ohm_m2": {"along a": 30.6, "along c": 17.9, "mean": 24.8}, "mean_speed_1e5_m_s": 4.33, "ballistic_conductance_1e15_S_m2": {"(0001)": 0.36, "(10-10)": 0.249, "(11-20)": 0.253, "(10-11)": 0.336}}, "r²SCAN with spin–orbit coupling": {"rho_lambda_1e-16_ohm_m2": {"along a": 32.9, "along c": 17.6, "mean": 25.5}, "mean_speed_1e5_m_s": 3.66, "ballistic_conductance_1e15_S_m2": {"(0001)": 0.36, "(10-10)": 0.235, "(11-20)": 0.238, "(10-11)": 0.331}}}, "at_0_K": {"Hall_coefficient_1e-10_m3_C": {"r²SCAN": {"equal_mean_free_paths": {"field along a": 12.9, "field along c": 2.3, "mean": 9.35}, "equal_relaxation_times": {"field along a": 6.16, "field along c": -1.03, "mean": 3.76}}}, "largest_change_of_a_component_with_finer_meshes_and_sheets_in_r²SCAN": {"equal_mean_free_paths": {"1e-10_m3_C": 0.21, "percent_of_the_largest_component": 1.6}, "equal_relaxation_times": {"1e-10_m3_C": 0.05, "percent_of_the_largest_component": 0.8}}}, "copper_calculated_likewise": {"Hall_coefficient_at_295_K_1e-10_m3_C": {"with_the_phonons'_scattering": {"r²SCAN": -0.399, "PBEsol": -0.389, "RPBE": -0.477}, "equal_mean_free_paths": {"r²SCAN": -0.357, "PBEsol": -0.358, "LAK": -0.35, "HSE06": -0.375}, "equal_relaxation_times": {"r²SCAN": -0.452, "PBEsol": -0.453, "LAK": -0.444, "HSE06": -0.472}}, "transverse_magnetoresistance_at_100_T_nm_percent": {"r²SCAN": 0.027, "PBEsol": 0.027, "LAK": 0.027, "HSE06": 0.028}}, "structure_in_r²SCAN": {"conventional_cell": {"lengths_A": [8.599, 8.599, 5.9594], "angles_deg": [90.0, 90.0, 120.0]}, "primitive_vectors_A": [[8.599, 0.0, 0.0], [-4.2995, 7.4469, 0.0], [0.0, 0.0, 5.9594]], "fractional_sites": [["Zr", 0.3333, 0.6667, 0.0], ["Zr", 0.6667, 0.3333, 0.5], ["Zr", 0.6667, 0.3333, 0.0], ["Zr", 0.3333, 0.6667, 0.5], ["Zr", 0.2495, 0.0, 0.25], ["Zr", 0.0, 0.2495, 0.25], ["Zr", 0.7505, 0.7505, 0.25], ["Zr", 0.7505, 0.0, 0.75], ["Zr", 0.0, 0.7505, 0.75], ["Zr", 0.2495, 0.2495, 0.75], ["Sn", 0.6002, 0.0, 0.25], ["Sn", 0.0, 0.6002, 0.25], ["Sn", 0.3998, 0.3998, 0.25], ["Sn", 0.3998, 0.0, 0.75], ["Sn", 0.0, 0.3998, 0.75], ["Sn", 0.6002, 0.6002, 0.75], ["P", 0.0, 0.0, 0.0], ["P", 0.0, 0.0, 0.5]]}, "notes_on_the_results": {"doubts": ["In HSE06 the program warned of a possible lower state, with a gap or unpaired spins, though true metals can get that warning too. None was searched for.", "For a field along at least one axis, the Hall coefficient's sign depends on the scattering."]}, "run_times": ["r²SCAN relaxation of the crystal, with a search for lower electronic states, in our DFT code (18 atoms): 404 s on 32 vCPUs (AMD EPYC).", "r²SCAN Fermi sheets at 295 K, with their orbits in a magnetic field, in our DFT code, in which at least one calculation stopped for want of memory: 195 s on 16 vCPUs (AMD EPYC 9755).", "r²SCAN Fermi sheets at 295 K, with their orbits in a magnetic field, in our DFT code (18 atoms): 113 s on 16 vCPUs (Intel Xeon).", "r²SCAN Fermi sheets at 0 K, with their orbits in a magnetic field, in our DFT code, 2 runs (18 atoms): 53 to 109 s each on 16 vCPUs (AMD EPYC, Intel Xeon).", "PBEsol Fermi sheets at 295 K, with their orbits in a magnetic field, in our DFT code, in which at least one calculation stopped for want of memory: 157 s on 16 vCPUs (AMD EPYC 9755).", "PBEsol Fermi sheets at 295 K, with their orbits in a magnetic field, in our DFT code (18 atoms): 118 s on 16 vCPUs (AMD EPYC 9755).", "LAK Fermi sheets at 295 K, with their orbits in a magnetic field, in our DFT code, in which at least one calculation stopped for want of memory: 100 s on 16 vCPUs (AMD EPYC).", "LAK Fermi sheets at 295 K, with their orbits in a magnetic field, in our DFT code (18 atoms): 365 s on 16 vCPUs (Intel Xeon).", "HSE06 Fermi sheets at 295 K, with their orbits in a magnetic field, in our DFT code, in which at least one calculation stopped for want of memory: 340 s on 16 vCPUs (AMD EPYC 9755).", "HSE06 Fermi sheets at 295 K, with their orbits in a magnetic field, in our DFT code (18 atoms): 51 s on 16 vCPUs (AMD EPYC).", "r²SCAN with spin–orbit coupling Fermi sheets at 295 K, with their orbits in a magnetic field, in our DFT code, in which at least one calculation stopped for want of memory: 478 s on 16 vCPUs (Intel Xeon).", "r²SCAN with spin–orbit coupling Fermi sheets at 295 K, with their orbits in a magnetic field, in our DFT code (18 atoms): 245 s on 16 vCPUs (Intel Xeon).", "r²SCAN Fermi sheets at 295 K, for the sum over their triangles, in our DFT code (18 atoms): 1,050 s on 16 vCPUs (Intel Xeon).", "PBEsol Fermi sheets at 295 K, for the sum over their triangles, in our DFT code, 2 runs (18 atoms): 58 to 236 s each on 16 vCPUs (AMD EPYC).", "LAK Fermi sheets at 295 K, for the sum over their triangles, in our DFT code, 2 runs (18 atoms): 69 to 373 s each on 16 vCPUs (AMD EPYC, Intel Xeon).", "HSE06 Fermi sheets at 295 K, for the sum over their triangles, in our DFT code (18 atoms): 225 s on 16 vCPUs (Intel Xeon).", "r²SCAN with spin–orbit coupling Fermi sheets at 295 K, for the sum over their triangles, in our DFT code, in which at least one calculation stopped for want of memory, 2 runs: 159 to 258 s each on 16 vCPUs (AMD EPYC, Intel Xeon).", "r²SCAN with spin–orbit coupling Fermi sheets at 295 K, for the sum over their triangles, in our DFT code, 2 runs (18 atoms): 128 to 532 s each on 32 vCPUs (AMD EPYC)."]}